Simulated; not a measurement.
{"formula": "Sb2Te3", "space_group": "R-3m", "property": "relaxed structure and ground state", "method": {"name": "BEEF-vdW", "program": "VASP 6.6.1", "in_general": "The crystal is relaxed with density functional theory in VASP, a plane-wave PAW code, using BEEF-vdW, a nonlocal van der Waals functional that was trained on molecules, solids and surfaces, with spin. DFT starts from a learned potential's guess (PET-MAD or PET-OMat) where that lies near the starting structure, and from the starting structure too where the guess goes far. A few collinear magnetic orders are tried wherever a moment survives, and the relaxation keeps the starting symmetry unless such an order lowers it. All this is at 0 K, for perfectly ordered crystals, without zero-point energy, spin–orbit coupling or a Hubbard U. VASP gives the energies, forces and stresses, and our own optimiser moves the atoms and the cell, with the stress corrected for the finite cutoff.", "caveats": ["Spin–orbit coupling, which is left out, may narrow or close this gap. In our tests on 257 tellurides, pooled over methods from PBE and r²SCAN to hybrids and G₀W₀, it took 0.2 eV off the gap in the median, and up to 0.6."]}, "values": {"volume_Å3_per_atom": 36.05, "density_g_per_cm3": 5.77, "formation_energy_eV_per_atom": -0.114, "band_gap_eV": 0.45, "least_direct_gap_eV": 0.45, "magnetic_order": "none"}, "structure": {"cell": {"a": 4.365, "c": 32.765}, "sites": [["Sb", "6c", 0, 0, 0.3952], ["Te", "3a", 0, 0, 0], ["Te", "6c", 0, 0, 0.2193]], "relaxed_in": "BEEF-vdW", "starting_structure": "a measured one from the Crystallography Open Database", "before_relaxation": {"space_group": "R-3m", "cell": {"a": 4.264, "c": 30.458}, "sites": [["Sb", "6c", 0, 0, 0.3988], ["Te", "3a", 0, 0, 0], ["Te", "6c", 0, 0, 0.2128]]}}, "measured": ["Measured at 302 K: a = 4.264 Å and c = 30.458 Å (Anderson and Krause, Acta Crystallographica B, 1974; COD 9007590). The relaxed volume is 12.7% larger. In the measured cell, the relaxed fractional coordinates put every atom within 0.20 Å of its measured place."], "notes_on_the_results": {"notes": ["Relaxed Sb₂Te₃: space group R-3m, 5 atoms in the primitive cell, 36.05 Å³ per atom, 5.77 g/cm³", "Neighbours: Sb has 6 Te (3 at 3.05 and 3 at 3.23 Å) [SbTe₆ octahedron, angles 85 to 92°]. Te1 has 6 Sb at 3.23 Å. Te2 has 3 Sb at 3.05 Å.", "The strongest bonds, judged by their lengths, form layers, and the shortest contact between those is Te–Te at 4.27 Å.", "DFT ends in this structure both from the starting structure and from a learned potential's guess.", "Formation energy: −0.114 eV per atom, from rhombohedral Sb (space group R-3m) and trigonal Te (space group P3_121).", "Magnetism: no moments survive from a start with parallel spins.", "Band gap (BEEF-vdW): 0.45 eV, direct, at Γ. Spin–orbit coupling, which is left out, may narrow or close this gap. In our tests on 257 tellurides, pooled over methods from PBE and r²SCAN to hybrids and G₀W₀, it took 0.2 eV off the gap in the median, and up to 0.6."]}, "run_times": {"this_calculation": ["VASP, BEEF-vdW single point, 2 runs (5 atoms, 49 k-points, spin-polarised, light settings): 21 to 49 s each on 16 vCPUs.", "The learned potential PET-OMat, finite-difference Hessian to precondition DFT's relaxation, 6 runs (5 atoms): 6 to 9 s each on 4 vCPUs (AMD EPYC), summing to 45 s.", "VASP, BEEF-vdW relaxation, 6 runs (5 atoms): from 77 s (64 k-points, 3 steps) to 3.6 min (98 k-points, 7 steps) on 16 vCPUs, summing to 11 min.", "VASP, BEEF-vdW single point with band energies (5 atoms, 98 k-points, bands at 135 k-points): 73 s on 16 vCPUs (AMD EPYC).", "Together these used 3.7 vCPU-hours."]}}